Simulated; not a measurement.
{"formula": "CaCd2As2", "space_group": "P-3m1", "property": "elastic stiffness", "method": {"name": "r²SCAN, from the stresses under strains of about 1% with the atoms relaxed, at 0 K", "program": "dft", "known_error": "In our tests of r²SCAN on semiconductors and insulators without moments, the bulk modulus was typically 6% from the measured one (167 crystals), and the shear modulus 4%, mostly too high (57)."}, "notes": ["The constants are the independent ones, in Voigt's notation, with x along a and y in the plane of a and b.", "The first three moduli are a polycrystal's, as Hill's means of Reuss's and Voigt's bounds, and they give the sound speeds and the Debye temperature. The hydrostatic bulk modulus is a single crystal's, in the limit of zero pressure. The minimum conductivity is Cahill's estimate of what vibrations alone would carry in the same solid fully disordered, at high temperature, and isn't the crystal's.", "An elastically stable crystal can still have unstable vibrations."], "structure": {"cell": {"a": 4.408, "c": 7.197}, "sites": [["Ca", "1a", 0, 0, 0], ["Cd", "2d", "1/3", "2/3", 0.3661], ["As", "2d", "1/3", "2/3", 0.7625]], "relaxed_in": "r²SCAN", "starting_structure": "a measured one from the Crystallography Open Database"}, "values": {"bulk_modulus_GPa": 55.5, "shear_modulus_GPa": 32.8, "young_modulus_GPa": 82.2, "poisson_ratio": 0.25, "elastically_stable": true, "elastic_constants_GPa": {"C11": 110, "C12": 38.1, "C13": 29.5, "C33": 89.4, "C44": 29.1, "C14": 0.1}, "density_g_per_cm3": 5.69, "hydrostatic_bulk_modulus_GPa": 55.0, "bulk_modulus_bounds_GPa": [55.0, 56.0], "shear_modulus_bounds_GPa": [32.5, 33.0], "universal_anisotropy_index": 0.09, "bulk_over_shear_modulus": 1.69, "young_moduli_along_x_y_z_GPa": [92.3, 92.3, 77.7], "linear_compressibilities_along_x_y_z_per_TPa": [5.2, 5.2, 7.75], "longitudinal_sound_speed_km_per_s": 4.18, "transverse_sound_speed_km_per_s": 2.4, "mean_sound_speed_km_per_s": 2.67, "debye_temperature_K": 274, "minimum_lattice_thermal_conductivity_W_per_m_K": 0.6}, "measured": ["Measured: density 5.74 g/cm³ (CaAl2Si2 type, X-ray density, X-ray diffraction)."], "ground_state": {"method": "r²SCAN", "program": "dft", "energy_above_hull_meV_per_atom": 0, "magnetic_order": "none"}, "notes_on_the_results": {"notes": ["The remaining notes are on the crystal's structure and ground state.", "At its size, the gap in r²SCAN is typically 20 to 40% too narrow, by our tests, and can be under half the real one."]}, "run_times": {"this_property": ["r²SCAN relaxation in a fixed cell for the elastic constants, 4 runs (5 atoms, 450 k-points): from 7 s (4 steps) to 17 s (3 steps) on 16 vCPUs (AMD EPYC), summing to 48 s."]}}